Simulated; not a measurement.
{"kind": "a ferroelectric domain wall in a random alloy", "material": "Hf₀.₉₄₄Si₀.₀₅₆O₂", "phase": "the polar orthorhombic phase (Pca2₁), with its long axis a, its polar and spacer layers of oxygen stacked along b, and its polar axis c. Its non-polar parent is taken as the cubic fluorite", "condition": "on its own relaxed lattice", "wall": "180° wall on (010), with the tetragonal pattern kept and the polar layers in register", "domains": "B is A under the operation (−a,b,−c) about a cation's site of the cubic fluorite. The tetragonal pattern is the oxygen columns' alternating shift along a.", "route": "As the wall moves, each oxygen stays within its own tetrahedron of cations.", "method": "Plane-wave PAW DFT at 0 K, with no applied field and no zero-point energy, in the DFT code, whose builds are named with the runs below. The main method is r²SCAN+rVV10, on whose forces the structures were relaxed. The periodic cell has 216 sites and two walls, and is 45 Å long. It holds one random arrangement (number 2), with the guests spread evenly over the planes, and its lattice is the single domain's, relaxed in the host's shape. The wall's energy is the mean of four walls, from two cells in which the domains have changed places, so that the alloy's local preference for either domain cancels. One wall was then put at four places, 5.0 Å apart, which climbing elastic bands join. The learned potential PET-MAD proposed starts and steps. It relaxed 6 shaken copies of each single domain, 11 of each place of the wall and several starting paths for each band, and DFT tried the lowest. A copy of a single domain in which a row had reversed wasn't counted, though in a rich alloy one can be lower. The values in r²SCAN, PBEsol, LDA and HSE06 are single points on the main method's structures, stretched as each one's lattice of the pure host is, which tend to agree better than separate relaxations would. At this wall the LDA can favour the form halfway through a step, where it usually has no point. So its barriers, which count from a band's ends, can lie far under its highest climbs, as they did by 21 to 69% in three alloys that are rich in Zr. In a rich alloy the pure host's stretch leaves the other methods under stress. The DFT code's energies are on a shifted 2×2×1 k-mesh, at a cutoff of 540 eV (510 in HSE06). Its search for lower electronic states was on for each of those points, which were closed shells, without spin. A band has a well, so the mean is of the highest climbs between images, which only the main method has.", "numerical_checks": "One arrangement in a small cell is only a sample. Along one series of AlScN the wall's energy strayed from a smooth trend by up to about 20%. Barriers hold only for the cell that is named, since in AlN eight lone defects' effects on one changed by 100% of their mean size, on average, in a cell of twice the area.", "series": ["The 180° wall on (010), with the tetragonal pattern kept and the polar layers in register, moving so that each oxygen stays within its own tetrahedron of cations, in HfO₂ alloyed with Si, in arrangement 2, changing the share of its Hf that is replaced", "The 180° wall on (010), with the tetragonal pattern kept and the polar layers in register, moving so that each oxygen stays within its own tetrahedron of cations, in HfO₂ with about 6% of its Hf replaced, in arrangement 2, changing the guests"], "lab_check": "No measured wall energy, barrier or binding energy was found for HfO₂ or ZrO₂, so these values are unchecked. Of the first twelve 180° walls calculated in Hf₀.₅Zr₀.₅O₂, the main method's lowest is the one that is locally Pbca, which is the one that has been imaged (PMC8814215). That is a weak test, since earlier calculations agree. A preprint's line scans find more La at two of HfO₂'s walls than in the domains (arXiv:2603.15041), and our mark, set beforehand, was that La paired with a vacancy binds by over 0.05 eV at more than half of the walls. It does so at four of the six that were calculated, one of them by only 0.07 eV, and the other two give no binding, since the vacancy hops. That too is weak, as it tests only a sign, and our rule for telling a hop was settled after those runs.", "doubts": ["Some of these results are doubtful; see the notes after them."], "wall_energy_mJ_per_m2": {"r²SCAN+rVV10": 160, "r²SCAN": 152, "PBEsol": 156, "LDA": 166, "HSE06": 145}, "mean_barrier_of_the_three_steps_in_both_directions_mJ_per_m2": {"r²SCAN+rVV10": 113}, "agreement": "The methods agree on the sign of the wall's energy, and span 13% of the largest value. Only r²SCAN+rVV10 gave the mean barrier to one step of the wall.", "frame": "The wall lies in the xy plane, with the domain A above it and B below, and a step moves it upwards, so that B grows. From the non-polar parent, A's cations are shifted against its anions towards +x, and B's towards −x, and at a 90° wall both towards +z as well. A row is a line of atoms along x.", "steps": [{"band": 1, "cations_beside_the_oxygens_that_move": {"Si": 1, "Hf": 7}, "barrier_upwards_and_downwards_eV": {"r²SCAN+rVV10": [0.044, 0.353], "r²SCAN": [0.067, 0.368], "PBEsol": [0.051, 0.232], "LDA": [0.004, 0.237], "HSE06": [0.088, 0.37]}}, {"band": 2, "cations_beside_the_oxygens_that_move": {"Si": 2, "Hf": 14}, "top_over_its_first_and_last_end_eV": {"r²SCAN+rVV10": [0.338, 0.039], "r²SCAN": [0.337, 0.051], "PBEsol": [0.361, 0.071], "LDA": [0.393, 0.058], "HSE06": [0.37, 0.074]}, "highest_climb_between_its_images_upwards_and_downwards_eV": {"r²SCAN+rVV10": [0.34, 0.26]}}, {"band": 3, "cations_beside_the_oxygens_that_move": {"Hf": 15, "Si": 1}, "barrier_upwards_and_downwards_eV": {"r²SCAN+rVV10": [1.063, 0.176], "r²SCAN": [1.016, 0.182], "PBEsol": [0.903, 0.169], "LDA": [0.987, 0.155], "HSE06": [0.97, 0.168]}}], "in_r²SCAN+rVV10": {"lattice_Å": {"a": 5.271, "b": 4.984, "c": 5.031}, "shift_between_the_domains_as_a_share_of_the_pure_host's": 0.882, "wall's_area_in_the_cell_Å2": 53.0, "pure_host's_wall_energy_mJ_per_m2": 420, "bonds_and_charges": {"about": "An ion's neighbours are the counter-ions within 1.27 times the mean of its three shortest bonds.", "in_a_single_domain": {"O": {"least_and_most_Bader_charge": [-1.52, -1.29]}, "Hf": {"ions_by_number_of_neighbours": {"6": 9, "7": 59}, "shortest_mean_longest_bond_Å": [1.959, 2.141, 2.468], "least_and_most_Bader_charge": [2.71, 2.74]}, "Si": {"ions_by_number_of_neighbours": {"5": 1, "6": 3}, "shortest_mean_longest_bond_Å": [1.689, 1.829, 2.093], "least_and_most_Bader_charge": [3.3, 3.31]}}, "within_2.9_Å_of_the_walls": {"O": {"least_and_most_Bader_charge": [-1.56, -1.32]}, "Hf": {"ions_by_number_of_neighbours": {"6": 3, "7": 3, "8": 9}, "shortest_mean_longest_bond_Å": [1.989, 2.199, 2.612], "least_and_most_Bader_charge": [2.7, 2.76]}, "Si": {"ions_by_number_of_neighbours": {"5": 1}, "shortest_mean_longest_bond_Å": [1.674, 1.762, 1.847], "least_and_most_Bader_charge": [3.29, 3.29]}}}}, "gap_on_the_k-mesh,_which_misses_Γ,_in_a_single_domain_and_with_the_walls_eV": {"r²SCAN+rVV10": [4.83, 4.97], "HSE06": [5.94, 6.1]}, "structure_in_r²SCAN+rVV10": {"about": "The atoms within 2.9 Å of the plane where the domains were joined, in Å.", "cell": [[5.031, 5.271, 0.0], [-5.031, 5.271, 0.0], [0.237, -0.102, 45.038]], "atoms": ["O 1.194 1.921 -2.867", "O -1.208 6.355 -2.678", "O 1.523 4.582 -2.325", "O 3.959 3.794 -2.532", "O 1.315 7.136 -2.460", "O -1.274 1.098 -2.173", "O -3.405 4.533 -2.292", "O -0.830 3.614 -2.503", "Hf 0.167 0.134 -1.156", "Hf 2.487 2.825 -1.360", "Hf 0.007 5.489 -1.188", "Hf -2.320 2.774 -1.267", "O 1.265 1.438 -0.131", "O -1.094 7.118 -0.313", "O 1.340 3.901 -0.060", "O 3.950 4.355 0.023", "O 1.228 6.488 0.150", "O -1.326 1.669 0.233", "O -3.513 3.830 0.170", "O -1.233 4.426 0.142", "Hf 0.102 2.788 1.149", "Si -2.492 4.578 1.484", "Hf -0.025 8.027 1.141", "Hf 2.511 5.246 1.173", "O 0.694 1.839 2.814", "O -1.803 5.821 2.446", "O 0.842 4.468 2.260", "O 3.315 3.337 2.203", "O 0.718 7.098 2.815", "O -1.766 0.684 2.889", "O -4.038 4.520 2.294", "O -1.768 3.280 2.255"]}, "notes_on_the_results": {"doubts": ["As those two cells relaxed, 2 of their 36 rows moved by over a third of a reversal, so the walls aren't all flat."]}, "run_times": ["r²SCAN+rVV10 relaxation of the unit cell, with starts or steps proposed by the learned potential PET-MAD, and its Berry phases (12 atoms): 73 s on 8 vCPUs (AMD EPYC).", "r²SCAN+rVV10 relaxations and elastic bands of a clean wall in the DFT code, with starts or steps proposed by the learned potential PET-MAD (108 atoms): 2,751 s on 8 vCPUs (AMD EPYC).", "r²SCAN+rVV10 single points, with a search for lower electronic states (108 atoms): 905 s on 8 vCPUs (AMD EPYC).", "r²SCAN+rVV10 relaxations of the alloy's two single domains, in the DFT code, with starts or steps proposed by the learned potential PET-MAD (216 atoms): 2,530 s on 16 vCPUs (Intel Xeon).", "r²SCAN+rVV10 relaxations of the alloy with the wall at one place, in the DFT code, with starts or steps proposed by the learned potential PET-MAD, 5 runs (216 atoms): 498 to 1,672 s each on 16 vCPUs (Intel Xeon).", "r²SCAN+rVV10 elastic bands of one step of the wall, in the DFT code, with starts or steps proposed by the learned potential PET-MAD, 3 runs (216 atoms): 2,460 to 8,560 s each on 16 vCPUs (AMD EPYC, Intel Xeon).", "r²SCAN+rVV10 single points, with a search for lower electronic states (216 atoms): 3,594 s on 16 vCPUs (Intel Xeon).", "r²SCAN relaxation of the unit cell, with starts or steps proposed by the learned potential PET-MAD, and its Berry phases (12 atoms): 61 s on 8 vCPUs (AMD EPYC).", "r²SCAN single points, with a search for lower electronic states (216 atoms): 9,489 s on 16 vCPUs (Intel Xeon).", "PBEsol relaxation of the unit cell, with starts or steps proposed by the learned potential PET-MAD, and its Berry phases (12 atoms): 63 s on 8 vCPUs (AMD EPYC).", "PBEsol single points, with a search for lower electronic states (216 atoms): 853 s on 16 vCPUs (AMD EPYC).", "LDA relaxation of the unit cell, with starts or steps proposed by the learned potential PET-MAD, and its Berry phases (12 atoms): 55 s on 8 vCPUs (AMD EPYC).", "LDA single points, with a search for lower electronic states (216 atoms): 1,045 s on 16 vCPUs (AMD EPYC).", "HSE06 relaxation of the unit cell, with starts or steps proposed by the learned potential PET-MAD (12 atoms): 63 s on 8 vCPUs (AMD EPYC).", "HSE06 single points, with a search for lower electronic states (216 atoms): 10,392 s on 32 vCPUs (AMD EPYC)."]}